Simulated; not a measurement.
{"formula": "Hf2Zn", "space_group": "I4/mmm", "property": "surface energy and work function", "of": {"face": "(0 0 1)", "terminations": ["Zn, with Hf at 1.77 Å beneath it as cut", "Hf, with Hf at 2.05 Å beneath it as cut"]}, "method": {"name": "r²SCAN on a slab", "program": "dft", "known_error": "In our r²SCAN tests, work functions were 0.2 eV too low on average and up to 0.7 (37 faces of 16 crystals), and five elements' mean surface energies within 21% of measurement; compounds' are untested."}, "notes": ["The surface stress is rough: in our test on one face of a metal, it went from 0.8 to 1.9 N/m with the mesh and the thickness.", "The cut breaks 38.2 Hf–Zn (2.89 Å) and 9.6 Hf–Hf (3.55 Å) bonds per nm², for the two new faces together.", "The slab's two sides differ, so its energy and stress are their means, and any pair of numbers is in the order of the terminations.", "The slab is bare and stoichiometric. A learned potential (PET-OMat) chose its cut and starting positions, from which r²SCAN relaxed it, with its middle held. A reconstruction may have been missed, and no other thickness was tried.", "The values leave out spin–orbit coupling."], "values": {"mean_surface_energy_J_per_m2": 1.77, "work_function_eV": [3.92, 3.84], "mean_tensile_surface_stress_averaged_over_directions_N_per_m": 1.8, "outer_atoms_move_out_from_slab_middle_A": [{"Zn": -0.03}, {"Hf": -0.13}]}, "structure": {"cell": {"a": 3.234, "c": 11.2}, "sites": [["Hf", "4e", 0, 0, 0.3416], ["Zn", "2a", 0, 0, 0]], "relaxed_in": "r²SCAN", "starting_structure": "a calculated one from the Materials Project", "slab": {"atoms": 9, "thickness_A": 16.8, "surface_cell": {"a": 3.23, "b": 3.23, "gamma": 90.0}}}, "ground_state": {"method": "r²SCAN", "program": "dft", "energy_above_hull_meV_per_atom": 0, "magnetic_order": "none"}, "run_times": {"this_property": ["The learned potential PET-OMat, first guess at the structure, which DFT may not use (3 atoms): 6 s on 4 vCPUs (AMD EPYC).", "The learned potential PET-OMat, screening and relaxations of candidate slabs, 3 runs (at most 112 atoms): from 22 s (1 face) to 75 s (13 faces) on 16 vCPUs (Intel Xeon), summing to 2.3 min.", "r²SCAN relaxation in a fixed cell, 4 runs (cell with vacuum): from 14 s (9 atoms, 144 k-points, 4 steps) to 99 s (30 atoms, 48 k-points, 5 steps) on 16 vCPUs (AMD EPYC), summing to 4.0 min.", "r²SCAN single point, 5 runs: from 39 s (3 atoms, 3,468 k-points) to 66 s (3 atoms, 3,672 k-points) on 4 vCPUs (AMD EPYC), summing to 4.7 min.", "r²SCAN single point, 3 runs (cell with vacuum): from 53 s (18 atoms, 136 k-points) to 76 s (15 atoms, 153 k-points) on 16 vCPUs (AMD EPYC), summing to 3.3 min.", "Together these used 2.9 vCPU-hours.", "These runs were for 4 cuts of its faces together."]}}